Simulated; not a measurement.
{"formula": "La3Au4In2", "space_group": "C2/m", "property": "Bader charges", "method": {"name": "r²SCAN, with Bader's analysis of the density", "program": "our DFT code", "known_error": "In our tests on over 100 crystals, our DFT code's and VASP's mean charges of an element differed by 0.01 e in the median, and by about 0.3 e at most, in perchlorates, where our DFT code's match a calculation with all the electrons."}, "notes": ["Sites are numbered by element in the order of the structure's list, and are given only where an element's atoms differ by 0.05 e or more.", "A Bader charge is not an oxidation state: in a salt it's usually smaller, and in an alloy it also counts how the atoms share the space.", "Our own script averages the atoms' charges, and gives any maximum of the density on a bond between two like atoms of a non-metal or metalloid to those atoms.", "Electrons between the atoms, as in an electride, count as an atom's unless the density has a maximum there.", "The values leave out spin–orbit coupling."], "structure": {"cell": {"a": 11.553, "b": 4.753, "c": 9.146, "beta": 115.5}, "sites": [["La", "2a", 0, 0, 0], ["La", "4i", 0.3572, 0, 0.3113], ["Au", "4i", 0.0782, 0, 0.4102], ["Au", "4i", 0.2806, 0, 0.9386], ["In", "4i", 0.3477, 0, 0.6794]], "relaxed_in": "r²SCAN", "starting_structure": "a calculated one from the Alexandria database"}, "values": {"mean_charges_e": {"La": 1.57, "Au": -1.17, "In": -0.01}, "charges_of_unlike_sites_e": {"La1": 1.63, "La2": 1.54, "Au1": -1.24, "Au2": -1.11}, "mean_basin_volumes_Å3": {"La": 22.7, "Au": 28.0, "In": 23.3}}, "ground_state": {"method": "r²SCAN", "program": "our DFT code", "energy_above_hull_meV_per_atom": 22, "magnetic_order": "none"}, "run_times": {"this_property": ["Our DFT code, r²SCAN single point with Bader charges (9 atoms, 432 k-points): 16 s on 16 vCPUs (AMD EPYC)."]}}